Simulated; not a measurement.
{"formula": "Sc0.5Hf0.5Ru", "space_group": "Pm-3m", "property": "random alloy", "of": {"alloy": "Sc1-xHfxRu", "x": 0.5}, "method": {"name": "r²SCAN on a special quasirandom cell of 60 atoms, at 0 K and without the entropy of mixing", "program": "The DFT code, and icet 4.0 for the arrangement", "known_error": "We have no test on such alloys, and in our tests on eight alloys of two metals, the mixing energy missed the measured or fitted one by 17 meV per atom on average, and by 48 in Cu–Au."}, "notes": ["Neither end member was found to have moments, and the cell was calculated without spin.", "The distances are means over each shared site's 8 nearest atoms."], "caution": "Some of these results are doubtful; see the notes after them.", "values": {"mixing_energy_meV_per_atom": -48.7, "interaction_parameter_eV_per_shared_site": -0.39, "formation_energy_eV_per_atom": -0.76, "density_g_per_cm3": 10.68, "volume_Å3_per_atom": 16.54, "volume_above_vegards_law_percent": -0.2, "mean_nearest_neighbour_distances_Å": {"Sc–Ru": 2.79, "Hf–Ru": 2.77}}, "structure": {"cell": {"a": 3.21}, "sites": [[{"Sc": 0.5, "Hf": 0.5}, "1a", 0, 0, 0], ["Ru", "1b", 0.5, 0.5, 0.5]], "relaxed_in": "r²SCAN", "starting_structure": "one between the relaxed ScRu and HfRu, both begun in the structure of ScRu, which is a measured one from the Crystallography Open Database"}, "ground_state": {"method": "r²SCAN", "program": "dft", "energy_above_hull_meV_per_atom": 0}, "notes_on_the_results": {"notes": ["Among measured and predicted phases the hull is of ScHfRu2 (Fm-3m), and lies 53 meV per atom below the end members in this structure, from which the mixing energy is taken.", "The mixing energy takes the end members on their usual meshes, and would be −48.5 meV per atom with them on the cell's own k-points. In our tests on small cells of metals, the k-points left errors of up to 4 meV per atom in the mixing energy.", "The structure is the supercell's average, in ScRu's symmetry, and the atoms lie up to 0.04 Å from its sites. A learned potential took the relaxation's first steps, and DFT finished it.", "The formation energy is relative to hcp Hf, hcp Sc (ferromagnetic in r²SCAN, unlike the real metal; the moments lower that metal by about 40 meV per Sc atom) and hcp Ru.", "Another structure of this formula, one from the Materials Project in space group Fm-3m, lies 4 meV per atom below the crystal, which counts as a tie, and has nearly the same volume."]}, "run_times": {"this_property": ["r²SCAN single point, 9 runs: from 3 s (2 atoms, 13×13×13 k-mesh, light settings) to 11 s (4 atoms, 1,024 k-points, spin-polarised, light settings) on 4 vCPUs, summing to 46 s.", "r²SCAN relaxation, 2 runs (2 atoms, 4 steps): 6 s (2,916 k-points) and 8 s (6,912 k-points) on 4 vCPUs (Intel Xeon 6975P-C).", "r²SCAN single point with band energies (2 atoms, 1,372 k-points, bands at 231 k-points): 5 s on 4 vCPUs (Intel Xeon 6975P-C).", "The learned potential PET-MAD, first guess at the structure, which DFT may not use (2 atoms): 11 s on 4 vCPUs (AMD EPYC).", "r²SCAN single point, 6 runs (2 atoms): from 4 s (1,458 k-points, light settings) to 41 s (3,000 k-points) on 4 vCPUs (AMD EPYC), summing to 94 s.", "r²SCAN single point (60 atoms, 100 k-points): 4.4 min on 16 vCPUs (AMD EPYC).", "r²SCAN relaxation, 2 runs (2 atoms): 7 s (2,916 k-points, 5 steps) and 11 s (6,912 k-points, 4 steps) on 4 vCPUs (AMD EPYC).", "r²SCAN relaxation (60 atoms, 48 k-points, 4 steps): 3.8 min on 16 vCPUs (AMD EPYC).", "r²SCAN single point with band energies (2 atoms, 1,372 k-points, bands at 231 k-points): 7 s on 4 vCPUs (AMD EPYC).", "The learned potential PET-MAD, relaxations of the shaken end members, with the choice of their supercell (60 atoms): 49 s on 4 vCPUs (AMD EPYC).", "icet and the learned potential PET-MAD, search for a special quasirandom structure, and its relaxation to start DFT from (60 atoms): 64 s on 4 vCPUs (AMD EPYC).", "Together these used 2.5 vCPU-hours.", "Its runs, timed or not, include those on its pure end members."]}}